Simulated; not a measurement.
{"formula": "SrEuHf2O6", "space_group": "Cmmm", "property": "effective masses", "method": {"name": "r²SCAN without spin–orbit coupling or phonons, as the bare bands' conductivity masses, averaged over each edge's carriers at 300 K", "program": "The DFT code and BoltzTraP2 26.3.1", "known_error": "We have no test on magnets or on bands as narrow as its holes', whose masses depend strongly on the functional, and whose real carriers often hop as small polarons."}, "notes": ["A carrier's mass is the harmonic mean over directions.", "The distance to the next band is the least at one k-point, among the states within 0.1 eV of the edge.", "The moments are held in their order, which a real crystal may have lost at 300 K. Another order, even of nearly the same energy, can halve or double a heavy mass.", "Values are capped at 50 mₑ. A heavier mass is only rough, and the interpolation's noise can make it far too light.", "r²SCAN puts europium's filled 4f states too high, so the holes here may be theirs where a real crystal's aren't.", "The remaining notes are on the crystal's structure and ground state.", "r²SCAN can make the volume of a compound of divalent Eu 5% too small.", "r²SCAN puts europium's filled 4f states too high, so the real gap may be much wider than r²SCAN's.", "The ground state's two gaps alone don't show whether spin–orbit coupling has inverted the bands.", "With spin–orbit coupling a gap in r²SCAN is usually too narrow, unless the bands are inverted, so it needn't be nearer the real one than the gap without.", "r²SCAN can choose the wrong magnetic order, or give one to a crystal that really has none."], "caution": "Some of these results are doubtful; see the notes after them.", "values": {"electron_mass_mₑ": 0.49, "electron_masses_by_direction_mₑ": {"along c": 0.37, "along b": 0.39, "along a": 1.3}, "electron_density_of_states_mass_mₑ": 0.56, "effective_density_of_conduction_states_at_300_K_per_cm3": 1.1e+19, "distance_to_the_next_conduction_band_of_its_spin_eV": 0.04, "hole_mass_mₑ": "over 50", "hole_masses_by_direction_mₑ": {"along a": "over 50", "along b": "over 50", "along c": "over 50"}, "hole_density_of_states_mass_mₑ": 22, "effective_density_of_valence_states_at_300_K_per_cm3": 2.6e+21, "distance_to_the_next_valence_band_of_its_spin_eV": 0.03}, "structure": {"cell": {"a": 8.11, "b": 8.123, "c": 4.153}, "sites": [["Sr", "2a", 0, 0, 0], ["Eu", "2b", 0.5, 0, 0], ["Hf", "4f", 0.25, 0.25, 0.5], ["O", "4e", 0.25, 0.25, 0], ["O", "4h", 0.3034, 0, 0.5], ["O", "4j", 0, 0.1968, 0.5]], "relaxed_in": "r²SCAN", "starting_structure": "a calculated one, made by putting other elements into a structure from the Materials Project or the Crystallography Open Database and relaxing it with the learned potential PET-OMat"}, "ground_state": {"method": "r²SCAN", "program": "dft", "energy_above_hull_meV_per_atom": 22, "magnetic_order": "antiferromagnetic", "kind_of_order_is_decided_in_this_method": false}, "notes_on_the_results": {"notes": ["Spin–orbit coupling, which is left out, takes much of r²SCAN's gap, so the real masses may be far from these, and even several times lighter.", "Holes: 66 mₑ along a, 83 along b and 370 along c, with a harmonic mean of 100. Their density-of-states mass, with all bands and valleys, is 21.9 mₑ. At the edge's own wavevector, the next band of its spin lies 0.09 eV lower. Among the states within 0.1 eV of the edge, that vertical distance falls to about 0.03 eV.", "The gap of these bands, 0.31 eV, is well under HSE06's, 2.27, so their edges may be other states than the real ones, or have other shapes.", "The magnetic cell is twice as large as the crystal's primitive cell. That folds the bands, so the next band can be the same one, brought from another wavevector.", "The remaining notes are on the crystal's structure and ground state.", "The magnetic order is undecided, since the lowest states are too close to rank with confidence.", "The gap depends on the order: in r²SCAN and on the same k-points, another state, with a net moment of 7.0 μB per formula unit, has a gap that is 0.12 eV narrower."]}, "run_times": {"this_property": ["r²SCAN single point with band energies, 6 runs (20 atoms, 150 k-points, spin-polarised): from 26 s (bands at 42 k-points) to 66 s (bands at 144 k-points) on 16 vCPUs, summing to 4.8 min.", "BoltzTraP2, band interpolation and Boltzmann transport (20 atoms, 18 bands, 342 irreducible k-points): 14 s on 4 vCPUs (AMD EPYC).", "Together these used 77 vCPU-minutes."]}}